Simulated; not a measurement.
{"formula": "K2CeAcO4", "space_group": "P2/m", "property": "refractive index and optical absorption", "method": {"name": "r²SCAN+U by independent particles, moved to HSE06's gap, without excitons, local fields, phonons or spin–orbit coupling", "program": "dft", "known_error": "We have no test on magnets, and in our tests on 54 other crystals with direct gaps over 1.2 eV, it missed the refractive index measured below the gap by 3% on average."}, "notes": ["In a magnet one shift for all transitions is crude, and those within an ion's own shell, which colour many such crystals, are missing. r²SCAN+U misplaces the f levels of Ce, so the transitions from or to them are unreliable.", "Spin–orbit coupling, which is left out, splits a partly filled f shell, and may change the gap and this spectrum markedly.", "The onsets share the error of HSE06's gap. We have no test on such magnets, and in our tests on 44 magnetic insulators of 3d metals HSE06 missed the measured gap by 0.7 eV on average.", "The remaining notes are on the crystal's structure and ground state.", "In our tests on UO₂, CeO₂ and CeF₃, the gap in r²SCAN+U was about 1 to 3 eV too narrow (against the measured gaps in Chen and Kaltsoyannis, J. Phys. Chem. C 126, 11426, 2022; Lukens et al., Chemical Science, 2023; and Itoh et al., Journal of Luminescence, 2009).", "r²SCAN+U can choose the wrong magnetic order, or give one to a crystal that really has none."], "caution": "The crystal's structure or ground state is in some doubt; see the notes after the results.", "values": {"refractive_index_at_long_wavelengths": 1.82, "electronic_permittivity": 3.32, "refractive_index_at_589_nm": 1.86, "refractive_index_at_589_nm_by_polarisation": {"perpendicular to the ab plane": 1.8, "along b": 1.88, "along a": 1.89}, "birefringence_at_long_wavelengths": 0.083, "birefringence_at_589_nm": 0.092, "abbe_number": 30, "onset_of_direct_absorption_at_1_per_μm_eV": 3.11, "onset_above_band_gap_eV": 0.33, "onset_of_direct_absorption_at_10_per_μm_eV": 6.02, "direct_absorption_at_589_nm_per_μm": 0, "efficiency_of_an_ideal_solar_cell_0.5_μm_thick_by_direct_absorption_percent": 3.6}, "structure": {"cell": {"a": 6.513, "b": 3.756, "c": 6.608, "beta": 109.24}, "sites": [["K", "1a", 0, 0, 0], ["K", "1e", 0.5, 0.5, 0], ["Ce", "1f", 0, 0.5, 0.5], ["Ac", "1g", 0.5, 0, 0.5], ["O", "2m", 0.2228, 0, 0.6937], ["O", "2n", 0.2572, 0.5, 0.3041]], "relaxed_in": "r²SCAN+U (U = 1 eV on Ce)", "starting_structure": "a calculated one from the Alexandria database"}, "ground_state": {"method": "r²SCAN+U", "program": "dft", "energy_above_hull_meV_per_atom": 10, "magnetic_order": "antiferromagnetic", "kind_of_order_is_decided_in_this_method": false}, "notes_on_the_results": {"notes": ["Every transition is moved up by 1.39 eV, which makes the least direct gap 2.78 eV, as in HSE06. That is also its band gap.", "The transition across r²SCAN+U's least direct gap is forbidden or nearly so: its Kane energy 2|p|²/m is under 0.01 eV. No transition at that point up to 3.0 eV higher has a mean Kane energy of 1 eV.", "Direct absorption that is under 1 per μm, but can still matter in a thick piece, begins at the least direct gap of 2.78 eV.", "Some polarisation reaches 1 per μm at 2.98 eV, and at 3.66 eV all of them do, a spread of 0.68 eV. The first polarisation lies at 36° from a and the last along b, 90° apart.", "Up to 10 eV, the mean ε₂, smoothed by 0.1 eV, has peaks of 0.20 at 3.8 eV and 3.7 at 8.2 eV.", "Sunlight (AM1.5G) offers 3.3 mA/cm² above the band gap of 2.78 eV, of which a film 500 nm thick on a mirror, with no reflection at its front, absorbs 1.6. With only the radiative loss of a perfect absorber with that gap, a film's efficiency would be 3.6%.", "The remaining notes are on the crystal's structure and ground state.", "The magnetic order is undecided, since the lowest states are too close to rank with confidence.", "The gap depends on the order: in r²SCAN+U and on the same k-points, another state, with a net moment of 1.0 μB per formula unit, has a gap that is 0.08 eV narrower."]}, "run_times": {"this_property": ["HSE06 single point with band energies (16 atoms, 30 k-points, bands at 4 k-points, spin-polarised): 6.1 min on 32 vCPUs (Intel Xeon).", "r²SCAN+U single point with independent-particle optics, 2 runs (16 atoms, 120 k-points, spin-polarised): 52 s (1 k-point for the optics, 71 empty bands) and 19 min (108 empty bands, k·p interpolation between the k-points) on 16 vCPUs (Intel Xeon).", "Together these used 8.5 vCPU-hours."]}}